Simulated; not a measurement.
{"formula": "Y4AgIn3", "space_group": "P4/mmm", "property": "orbital make-up of the electronic states", "method": {"name": "r²SCAN, with Löwdin's projections of the states", "program": "our DFT code", "known_error": "In our tests on 61 crystals, our DFT code and VASP agreed within 0.05 eV on a centre and 1 point on a share nine times in ten, but another choice of orbitals often changes a share by 10 to 60% of itself, and typically moves a centre by 0.1 eV, or by 0.3 for an early metal's d and 0.7 for a metal's p."}, "notes": ["Our DFT code projects the states on free atoms' orbitals, made orthogonal by Löwdin's method, and our own script averages over energy, so counts and shares are approximate.", "A shell's centre is the mean energy of the middle 80% of its filled states, over all its element's atoms, and its marks are the means around their 10% and 90% points. Its count includes its share of the bonds, so a formally empty shell has one too.", "Energies are from the Fermi level, and states are counted down to −12 eV, or −17 for Y 4d, In 5s and In 5p. A shell may have gaps between its marks, so its centre is a mean and needn't be a level. Weight in a distant band can pull a mark far out, and the centre too.", "Densities of states are of both spins, and are converged to about 5%, except beside narrow peaks and in dips. Those at the Fermi level are averaged over about 0.1 eV, so beside a steep edge they take in its tail.", "The rest of the states lies in shells that aren't named, such as most elements' outer s, or in no orbital, as between the atoms. Most metals' empty p shells aren't projected on, so their neighbours' counts and shares take in part of that weight.", "The d shell of Y is wide enough to take in part of the neighbours' states, so its weight in the filled states and at the Fermi level can be too high.", "These states are calculated without spin–orbit coupling, which would split In 5p."], "structure": {"cell": {"a": 3.604, "c": 15.924}, "sites": [["Y", "2g", 0, 0, 0.1139], ["Y", "2g", 0, 0, 0.3704], ["Ag", "1c", 0.5, 0.5, 0], ["In", "1d", 0.5, 0.5, 0.5], ["In", "2h", 0.5, 0.5, 0.2407]], "relaxed_in": "r²SCAN", "starting_structure": "a calculated one from the Alexandria database"}, "values": {"filled_shells": {"Y 4d": {"electrons_per_atom": 2.1, "centre_eV": -1.94, "lower_mark_eV": -5.5, "upper_mark_eV": -0.3}, "Ag 4d": {"electrons_per_atom": 9.7, "centre_eV": -5.26, "lower_mark_eV": -5.6, "upper_mark_eV": -4.8}, "In 5s": {"electrons_per_atom": 1.2, "centre_eV": -5.8, "lower_mark_eV": -7.3, "upper_mark_eV": -3.2}, "In 5p": {"electrons_per_atom": 2.3, "centre_eV": -2.1, "lower_mark_eV": -5.2, "upper_mark_eV": -0.6}}, "states_at_the_fermi_level_per_eV_per_atom": 0.6, "mean_states_per_eV_per_atom_in_ranges_from_the_fermi_level": {"−1.5 to 0 eV": 0.6, "−0.3 to 0 eV": 0.56, "0 to 0.3 eV": 0.62, "0 to 1.5 eV": 0.86}, "shares_at_the_fermi_level_percent": {"Y 4d": 74, "In 5p": 15, "Ag 4d": 2, "In 5s": 2, "the rest": 7}, "states_at_the_fermi_level_per_eV_per_atom_of_its_element": {"Y 4d": 0.89, "Ag 4d": 0.094, "In 5s": 0.03, "In 5p": 0.24}}, "ground_state": {"method": "r²SCAN", "program": "our DFT code", "energy_above_hull_meV_per_atom": 20, "magnetic_order": "none"}, "notes_on_the_results": {"notes": ["Within 1.5 eV of the Fermi level the density of states, per eV and atom and averaged over about 0.1 eV, is highest (1.23) at +1.40 eV. Within 1.5 eV of the Fermi level it is lowest (0.50) at −1.45 eV."]}, "run_times": {"this_property": ["Our DFT code, r²SCAN single point with density of states (8 atoms, 300 k-points, 1,620-point k-mesh for the density of states): 16 s on 16 vCPUs (AMD EPYC)."]}}